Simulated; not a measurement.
{"material": "Au on 4H-SiC(0001)", "family": "contacts to silicon carbide", "design": {"semiconductor": "4H-SiC", "face": "(0001)", "contact": "Au"}, "name": "Au on 4H-SiC(0001)", "semiconductor": "4H-SiC", "semiconductor_face": "(0001)", "contact": "Au", "contact_structure": "fcc", "contact_space_group": "Fm-3m", "spin": "none, so any magnetic order is left out", "terminating_element": null, "segregated_element": null, "method": "Periodic cells of alternating semiconductor and contact, each with two interfaces and its own orientation of the contact, which takes the strain. The learned potential PET-MAD chose each cell's endings and arrangement. Our DFT code then relaxed all but the semiconductor's middle in r²SCAN (PAW, 480 eV). A barrier joins r²SCAN's Fermi level to the bulk's HSE06 band edges through the electrostatic potential in that middle, with spin–orbit coupling in the valence edge. It is the named face's, and the interface energy is the mean of that face's and the opposite one's. The interface energy is against the bulk semiconductor and the strained contact, whose strain energy is the learned potential's, at the chemical potentials given, and against the pure element for any added atoms. A relaxation has settled once its forces are under 0.12 eV/Å and the next step promises under 0.03 eV, or once they are under 0.35 eV/Å and two steps have gained under 0.03 eV.", "check_against_measurements": {"summary": "This method failed its comparison with measurements on such contacts. Against 8 published barriers of cleanly laid or reacted contacts on bare 6H-SiC, it was 0.39 eV off (root mean square), and 0.18 eV too high on average. Seven more, on oxygen-covered 3C-SiC, were 0.71 eV too low. Over all 15, the difference between two contacts was 0.51 eV off, which is worse than the 0.41 eV of predicting none, and had the right sign in only 12 of 23 pairs that differ by 0.2 eV or more. Most compounds, and interface energies, are unchecked. The calculated gaps are 0.11 to 0.14 eV under the measured ones in Hara's thesis (Kyoto University). So these values are this method's, and aren't known to be a real contact's.", "properties": {}}, "notes": ["on this polar face the barrier is rough, as the potential's slope in the semiconductor's middle is followed in a straight line to the face", "every interface is clean and at 0 K; the search lets the outer 3 to 4 Å of each crystal mix, which for a reactive metal can take up most or all of the contact, as that may be only 11 Å thick", "the search is short and can miss the lowest arrangement, and the barriers have no image lowering or band bending", "the k-mesh is shifted to leave out the zone's centre, so states at a band's very edge aren't sampled; a negative barrier means that the Fermi level lies in the band, and its size is rough", "VASP supplied the band edges' small steps from the k-mesh to the true extrema, and the spin–orbit shift", "the search could add or remove outer atoms, so the element that meets the contact needn't be the one that usually ends this face"], "electron_barrier_eV": 1.72, "hole_barrier_eV": 1.41, "hse06_band_gap_eV": 3.14, "interface_energy_J_per_m2": 1.38, "values_are": "means over the cells", "cells_without_a_result": 0, "barrier_standard_error_eV": 0.19, "barrier_standard_error_is": "from the 0.27 eV by which such a contact's cells usually scatter", "chemical_potentials_against_the_elements_eV": {"Si": -0.36, "C": -0.36, "Au": 0.0}, "cells": [{"contact_face": "(111)", "contact_strains_percent": [5.5, 5.5], "area_angstrom2": 24.6, "formula": "C27Au17Si30", "electron_barrier_eV": 1.79, "hole_barrier_eV": 1.35, "interface_energy_J_per_m2": 1.38, "rough_electron_barrier_at_the_opposite_face_eV": 1.03, "k_mesh": [6, 6, 1], "largest_force_eV_per_angstrom": 0.106, "relaxation_settled": true, "thickest_mixed_layer_angstrom": 0.0, "contact_atoms": 17, "contact_atoms_over_3.6_angstrom_from_the_semiconductors": 12, "structure_from_the_learned_potential": {"lattice_angstrom": [[0.0, 5.327, 0.0], [-4.614, -2.664, 0.0], [0.009, 1.773, 37.778]], "species": ["Au", "Au", "Au", "Au", "Au", "Si", "Si", "Si", "C", "C", "C", "Si", "Si", "Si", "C", "C", "C", "Si", "Si", "Si", "C", "C", "C", "Si", "Si", "Si", "C", "C", "C", "Si", "Si", "Si", "C", "C", "C", "Si", "Si", "Si", "C", "C", "C", "Si", "Si", "Si", "C", "C", "C", "Si", "Si", "Si", "C", "C", "C", "Si", "Si", "Si", "C", "C", "C", "Si", "Si", "Si", "Au", "Au", "Au", "Au", "Au", "Au", "Au", "Au", "Au", "Au", "Au", "Au"], "cartesian_positions_angstrom": [[-1.492, 0.906, -15.893], [-3.126, -1.757, -15.89], [-4.616, 0.82, -15.894], [-1.538, 4.432, -13.724], [-3.078, 1.766, -13.724], [-4.614, -2.326, -12.262], [-1.245, 2.487, -12.261], [-3.373, -0.18, -12.259], [-4.616, -2.655, -10.396], [-1.53, 2.656, -10.395], [-3.088, -0.008, -10.395], [-3.077, 1.774, -9.785], [-1.54, 4.437, -9.785], [-4.616, -0.89, -9.716], [-3.077, 1.774, -7.891], [-1.539, 4.437, -7.891], [-4.615, -0.89, -7.854], [-1.543, 0.883, -7.238], [-4.614, 0.891, -7.238], [-3.072, 3.547, -7.238], [-1.541, 0.886, -5.35], [-3.073, -1.778, -5.35], [-4.613, 0.89, -5.35], [-4.614, -0.889, -4.724], [-1.538, 4.439, -4.72], [-3.076, 1.775, -4.72], [-4.614, -0.888, -2.836], [-1.538, 4.44, -2.836], [-3.076, 1.776, -2.836], [-3.076, 0.0, -2.205], [0.0, 0.0, -2.205], [-1.538, 2.664, -2.205], [-3.076, 0.0, -0.312], [0.0, 0.0, -0.312], [-1.538, 2.664, -0.312], [-4.614, -0.888, 0.312], [-1.538, 4.44, 0.312], [-3.076, 1.776, 0.312], [-4.614, -0.888, 2.199], [-1.538, 4.44, 2.199], [-3.076, 1.776, 2.199], [-1.538, 0.888, 2.83], [-3.076, -1.776, 2.83], [-4.614, 0.888, 2.83], [-1.537, 0.889, 4.725], [-3.075, -1.774, 4.726], [-4.613, 0.889, 4.725], [-4.613, -0.887, 5.35], [-1.537, 4.44, 5.351], [-3.075, 1.777, 5.35], [-3.076, 1.778, 7.24], [-4.613, -0.886, 7.24], [-1.538, 4.442, 7.24], [-4.614, 2.666, 7.872], [-3.076, 0.002, 7.872], [-1.538, 2.666, 7.872], [-4.615, 2.667, 9.772], [-3.076, 0.004, 9.772], [-1.538, 2.667, 9.772], [-3.076, 1.78, 10.413], [-4.613, -0.884, 10.413], [-1.538, 4.443, 10.413], [-3.086, 1.772, 12.82], [-0.01, 1.773, 12.82], [-1.547, 4.435, 12.82], [-1.544, 2.65, 15.13], [-4.615, 2.657, 15.13], [-3.073, -0.014, 15.13], [-1.536, 0.876, 17.395], [-3.075, 3.539, 17.395], [-4.613, 0.876, 17.373], [-3.08, 1.757, 19.627], [-4.609, -0.891, 19.628], [-1.527, 4.422, 19.627]]}, "structure_relaxed_in_r2scan": {"lattice_angstrom": [[0.0, 5.327, 0.0], [-4.614, -2.664, 0.0], [-0.024, 1.79, 37.635]], "species": ["Au", "Au", "Au", "Au", "Au", "Si", "Si", "Si", "C", "C", "C", "Si", "Si", "Si", "C", "C", "C", "Si", "Si", "Si", "C", "C", "C", "Si", "Si", "Si", "C", "C", "C", "Si", "Si", "Si", "C", "C", "C", "Si", "Si", "Si", "C", "C", "C", "Si", "Si", "Si", "C", "C", "C", "Si", "Si", "Si", "C", "C", "C", "Si", "Si", "Si", "C", "C", "C", "Si", "Si", "Si", "Au", "Au", "Au", "Au", "Au", "Au", "Au", "Au", "Au", "Au", "Au", "Au"], "cartesian_positions_angstrom": [[-1.442, 0.904, -15.89], [-3.097, -1.772, -15.868], [-4.586, 0.784, -15.89], [-1.496, 4.455, -13.737], [-3.075, 1.723, -13.736], [-4.568, -2.334, -12.261], [-1.305, 2.523, -12.266], [-3.339, -0.212, -12.261], [-4.626, -2.647, -10.393], [-1.542, 2.663, -10.394], [-3.1, -0.002, -10.394], [-3.088, 1.779, -9.789], [-1.549, 4.445, -9.789], [-4.625, -0.884, -9.718], [-3.083, 1.777, -7.89], [-1.544, 4.442, -7.89], [-4.621, -0.886, -7.854], [-1.55, 0.886, -7.242], [-4.62, 0.896, -7.242], [-3.076, 3.55, -7.244], [-1.544, 0.887, -5.35], [-3.078, -1.776, -5.351], [-4.617, 0.891, -5.35], [-4.617, -0.888, -4.724], [-1.541, 4.44, -4.722], [-3.079, 1.777, -4.721], [-4.614, -0.888, -2.836], [-1.538, 4.44, -2.836], [-3.076, 1.776, -2.836], [-3.076, 0.0, -2.205], [0.0, 0.0, -2.205], [-1.538, 2.664, -2.205], [-3.076, 0.0, -0.312], [0.0, 0.0, -0.312], [-1.538, 2.664, -0.312], [-4.614, -0.888, 0.312], [-1.538, 4.44, 0.312], [-3.076, 1.776, 0.312], [-4.614, -0.888, 2.199], [-1.538, 4.44, 2.199], [-3.076, 1.776, 2.199], [-1.538, 0.888, 2.83], [-3.076, -1.776, 2.83], [-4.614, 0.888, 2.83], [-1.537, 0.888, 4.723], [-3.075, -1.776, 4.723], [-4.613, 0.888, 4.723], [-4.613, -0.888, 5.355], [-1.537, 4.44, 5.355], [-3.075, 1.776, 5.355], [-3.074, 1.776, 7.243], [-4.612, -0.888, 7.243], [-1.537, 4.44, 7.243], [-4.612, 2.663, 7.88], [-3.075, 0.0, 7.881], [-1.536, 2.664, 7.88], [-4.612, 2.663, 9.778], [-3.075, 0.0, 9.782], [-1.536, 2.664, 9.778], [-3.074, 1.776, 10.42], [-4.613, -0.889, 10.42], [-1.535, 4.439, 10.421], [-3.064, 1.794, 12.811], [-0.015, 1.748, 12.811], [-1.557, 4.445, 12.813], [-1.558, 2.646, 15.116], [-4.615, 2.678, 15.116], [-3.057, -0.019, 15.115], [-1.536, 0.877, 17.34], [-3.073, 3.543, 17.34], [-4.612, 0.878, 17.309], [-3.073, 1.76, 19.537], [-4.606, -0.895, 19.538], [-1.539, 4.432, 19.538]]}}, {"contact_face": "(111)", "contact_strains_percent": [5.5, 5.5], "area_angstrom2": 57.4, "formula": "C63Au40Si70", "electron_barrier_eV": 1.66, "hole_barrier_eV": 1.48, "interface_energy_J_per_m2": 1.39, "rough_electron_barrier_at_the_opposite_face_eV": 1.29, "k_mesh": [4, 4, 1], "largest_force_eV_per_angstrom": 0.078, "relaxation_settled": true, "thickest_mixed_layer_angstrom": 1.0, "contact_atoms": 40, "contact_atoms_over_3.6_angstrom_from_the_semiconductors": 23, "structure_from_the_learned_potential": {"lattice_angstrom": [[-1.538, 7.991, 0.0], [-6.152, -5.327, 0.0], [-2.465, -1.529, 37.992]], "species": ["Au", "Au", "Au", "Au", "Au", "Au", "Au", "Au", "Au", "Au", "Au", "Au", "Si", "Si", "Si", "Si", "Si", "Si", "C", "C", "C", "C", "C", "C", "C", "Si", "Si", "Si", "Si", "Si", "Si", "Si", "C", "C", "C", "C", "C", "C", "C", "Si", "Si", "Si", "Si", "Si", "Si", "Si", "C", "C", "C", "C", "C", "C", "C", "Si", "Si", "Si", "Si", "Si", "Si", "Si", "C", "C", "C", "C", "C", "C", "C", "Si", "Si", "Si", "Si", "Si", "Si", "Si", "C", "C", "C", "C", "C", "C", "C", "Si", "Si", "Si", "Si", "Si", "Si", "Si", "C", "C", "C", "C", "C", "C", "C", "Si", "Si", "Si", "Si", "Si", "Si", "Si", "C", "C", "C", "C", "C", "C", "C", "Si", "Si", "Si", "Si", "Si", "Si", "Si", "C", "C", "C", "C", "C", "C", "C", "Si", "Si", "Si", "Si", "Si", "Si", "Si", "C", "C", "C", "C", "C", "C", "C", "Si", "Si", "Si", "Si", "Si", "Si", "Si", "Au", "Au", "Au", "Au", "Au", "Au", "Au", "Si", "Au", "Au", "Au", "Au", "Au", "Au", "Au", "Au", "Au", "Au", "Au", "Au", "Au", "Au", "Au", "Au", "Au", "Au", "Au", "Au", "Au"], "cartesian_positions_angstrom": [[-4.162, 2.199, -16.021], [-1.417, 3.292, -16.01], [-3.69, 5.134, -15.991], [-4.702, -0.71, -15.902], [-1.894, 0.149, -15.734], [-5.071, -3.496, -15.839], [-7.033, 1.909, -15.119], [-3.048, 3.553, -13.709], [-3.053, -1.679, -13.689], [-6.113, -1.878, -13.679], [-4.756, 0.945, -13.642], [-7.63, 2.572, -12.472], [-4.604, -3.074, -12.263], [-1.511, 2.255, -12.265], [-2.774, 5.536, -12.269], [-2.764, 0.222, -12.278], [-6.528, 0.141, -12.264], [-4.902, 2.883, -12.243], [-4.618, -2.686, -10.408], [-1.532, 2.644, -10.405], [-3.06, 0.006, -10.414], [-6.17, 0.006, -10.408], [-3.077, 5.339, -10.402], [-4.623, 2.665, -10.386], [-1.536, 7.989, -10.273], [-4.615, -0.891, -9.836], [-6.15, -3.565, -9.734], [-1.544, 4.428, -9.773], [-3.081, 1.776, -9.764], [-4.609, 4.444, -9.76], [-1.53, -0.883, -9.737], [-6.162, 1.776, -9.733], [-4.613, -0.888, -7.923], [-3.075, 1.776, -7.883], [-1.541, 4.432, -7.888], [-4.612, 4.44, -7.88], [-6.151, -3.548, -7.858], [-1.546, -0.892, -7.86], [-6.146, 1.767, -7.857], [-6.147, -1.771, -7.248], [-4.608, 0.879, -7.244], [-3.084, -1.776, -7.243], [-1.538, 0.887, -7.231], [-6.149, 3.549, -7.233], [-1.54, 6.21, -7.236], [-3.077, 3.549, -7.239], [-1.537, 0.889, -5.345], [-3.076, 3.551, -5.351], [-6.151, -1.771, -5.356], [-1.539, 6.214, -5.348], [-3.082, -1.777, -5.352], [-4.609, 0.883, -5.352], [-6.15, 3.551, -5.347], [-6.15, -3.549, -4.724], [-1.538, 4.439, -4.722], [-4.615, -0.889, -4.721], [-6.15, 1.774, -4.724], [-1.541, -0.889, -4.724], [-3.074, 1.775, -4.722], [-4.614, 4.439, -4.722], [-6.152, -3.552, -2.836], [-1.538, 4.44, -2.836], [-4.614, -0.888, -2.836], [-6.152, 1.776, -2.836], [-1.538, -0.888, -2.836], [-3.076, 1.776, -2.836], [-4.614, 4.44, -2.836], [-4.614, -2.664, -2.205], [-6.152, 0.0, -2.205], [-3.076, 0.0, -2.205], [-4.614, 2.664, -2.205], [0.0, 0.0, -2.205], [-1.538, 2.664, -2.205], [-3.076, 5.327, -2.205], [-4.614, -2.664, -0.312], [-6.152, 0.0, -0.312], [-3.076, 0.0, -0.312], [-4.614, 2.664, -0.312], [0.0, 0.0, -0.312], [-1.538, 2.664, -0.312], [-3.076, 5.327, -0.312], [-6.152, -3.552, 0.312], [-1.538, 4.44, 0.312], [-4.614, -0.888, 0.312], [-6.152, 1.776, 0.312], [-1.538, -0.888, 0.312], [-3.076, 1.776, 0.312], [-4.614, 4.44, 0.312], [-6.152, -3.552, 2.199], [-1.538, 4.44, 2.199], [-4.614, -0.888, 2.199], [-6.152, 1.776, 2.199], [-1.538, -0.888, 2.199], [-3.076, 1.776, 2.199], [-4.614, 4.44, 2.199], [-1.538, 0.888, 2.83], [-3.076, 3.552, 2.83], [-6.152, -1.776, 2.83], [-1.538, 6.215, 2.83], [-3.076, -1.776, 2.83], [-4.614, 0.888, 2.83], [-6.152, 3.552, 2.83], [-1.538, 0.891, 4.727], [-3.076, 3.552, 4.728], [-6.15, -1.772, 4.73], [-1.539, 6.218, 4.728], [-3.073, -1.775, 4.729], [-4.612, 0.887, 4.728], [-6.152, 3.553, 4.725], [-6.152, -3.551, 5.346], [-1.539, 4.442, 5.348], [-4.609, -0.886, 5.355], [-6.151, 1.777, 5.348], [-1.539, -0.883, 5.353], [-3.075, 1.775, 5.352], [-4.614, 4.439, 5.347], [-4.613, 4.441, 7.236], [-1.538, 4.442, 7.238], [-6.152, 1.78, 7.238], [-6.153, -3.55, 7.235], [-4.612, -0.884, 7.253], [-3.073, 1.773, 7.25], [-1.542, -0.886, 7.252], [-4.616, -2.666, 7.862], [-6.155, 0.006, 7.867], [-1.534, 2.669, 7.866], [-4.614, 2.666, 7.863], [-7.689, 2.667, 7.867], [-3.077, 5.326, 7.868], [-3.076, 0.002, 7.895], [-4.619, -2.67, 9.758], [-6.16, 0.008, 9.768], [-1.528, 2.673, 9.764], [-4.615, 2.668, 9.76], [-1.536, 7.99, 9.769], [-3.08, 5.321, 9.769], [-3.077, 0.007, 9.836], [-6.153, -3.556, 10.411], [-1.539, 4.446, 10.413], [-4.636, -0.899, 10.398], [-3.069, 1.809, 10.401], [-6.144, 1.783, 10.411], [-4.622, 4.441, 10.4], [-1.522, -0.901, 10.419], [-4.879, -1.183, 12.773], [-6.237, -3.665, 12.816], [-3.038, 2.244, 12.775], [-1.488, 4.53, 12.85], [-6.05, 1.799, 12.816], [-4.737, 4.46, 12.797], [-1.269, -1.058, 12.814], [-3.14, 0.097, 13.803], [-6.794, 0.589, 15.325], [-4.085, 1.861, 15.359], [-4.648, -4.186, 15.268], [-1.2, 0.01, 15.385], [-1.042, 2.951, 15.278], [-3.391, 4.921, 15.286], [-4.402, -1.252, 15.498], [-0.264, 1.39, 17.605], [-3.586, -2.833, 17.652], [-6.19, -0.991, 17.684], [-0.858, -1.732, 17.654], [-3.112, 0.188, 17.612], [-5.72, 2.011, 17.609], [-2.8, 3.23, 17.539], [-5.341, -2.614, 19.877], [-2.52, -1.48, 20.076], [-4.879, 0.328, 19.784], [0.236, -0.324, 19.83], [-2.075, 1.689, 19.788], [-4.506, 3.444, 19.781], [-1.86, 4.664, 19.94]]}, "structure_relaxed_in_r2scan": {"lattice_angstrom": [[-1.538, 7.991, 0.0], [-6.152, -5.327, 0.0], [-2.417, -1.485, 37.816]], "species": ["Au", "Au", "Au", "Au", "Au", "Au", "Au", "Au", "Au", "Au", "Au", "Au", "Si", "Si", "Si", "Si", "Si", "Si", "C", "C", "C", "C", "C", "C", "C", "Si", "Si", "Si", "Si", "Si", "Si", "Si", "C", "C", "C", "C", "C", "C", "C", "Si", "Si", "Si", "Si", "Si", "Si", "Si", "C", "C", "C", "C", "C", "C", "C", "Si", "Si", "Si", "Si", "Si", "Si", "Si", "C", "C", "C", "C", "C", "C", "C", "Si", "Si", "Si", "Si", "Si", "Si", "Si", "C", "C", "C", "C", "C", "C", "C", "Si", "Si", "Si", "Si", "Si", "Si", "Si", "C", "C", "C", "C", "C", "C", "C", "Si", "Si", "Si", "Si", "Si", "Si", "Si", "C", "C", "C", "C", "C", "C", "C", "Si", "Si", "Si", "Si", "Si", "Si", "Si", "C", "C", "C", "C", "C", "C", "C", "Si", "Si", "Si", "Si", "Si", "Si", "Si", "C", "C", "C", "C", "C", "C", "C", "Si", "Si", "Si", "Si", "Si", "Si", "Si", "Au", "Au", "Au", "Au", "Au", "Au", "Au", "Si", "Au", "Au", "Au", "Au", "Au", "Au", "Au", "Au", "Au", "Au", "Au", "Au", "Au", "Au", "Au", "Au", "Au", "Au", "Au", "Au", "Au"], "cartesian_positions_angstrom": [[-4.096, 2.131, -16.034], [-1.432, 3.247, -15.997], [-3.755, 5.075, -15.976], [-4.722, -0.738, -15.828], [-1.895, 0.136, -15.664], [-5.122, -3.532, -15.824], [-7.033, 1.829, -15.173], [-3.072, 3.553, -13.722], [-2.932, -1.608, -13.663], [-6.08, -1.971, -13.658], [-4.824, 0.981, -13.631], [-7.596, 2.527, -12.472], [-4.499, -3.033, -12.264], [-1.558, 2.308, -12.256], [-2.752, 5.469, -12.252], [-2.816, 0.299, -12.277], [-6.524, 0.072, -12.255], [-4.895, 2.894, -12.221], [-4.604, -2.678, -10.41], [-1.527, 2.659, -10.398], [-3.062, 0.021, -10.419], [-6.164, 0.006, -10.403], [-3.074, 5.335, -10.392], [-4.62, 2.668, -10.374], [-1.534, 7.988, -10.301], [-4.61, -0.885, -9.838], [-6.142, -3.562, -9.755], [-1.537, 4.434, -9.761], [-3.077, 1.782, -9.759], [-4.606, 4.447, -9.752], [-1.532, -0.877, -9.756], [-6.16, 1.776, -9.741], [-4.613, -0.885, -7.919], [-3.078, 1.781, -7.876], [-1.541, 4.438, -7.878], [-4.611, 4.445, -7.871], [-6.149, -3.544, -7.868], [-1.546, -0.886, -7.868], [-6.149, 1.772, -7.859], [-6.146, -1.768, -7.25], [-4.612, 0.882, -7.247], [-3.083, -1.769, -7.247], [-1.538, 0.892, -7.241], [-6.151, 3.553, -7.238], [-1.542, 6.217, -7.24], [-3.077, 3.554, -7.238], [-1.538, 0.891, -5.349], [-3.076, 3.552, -5.348], [-6.149, -1.772, -5.354], [-1.54, 6.215, -5.348], [-3.08, -1.773, -5.352], [-4.612, 0.885, -5.352], [-6.15, 3.552, -5.347], [-6.151, -3.549, -4.724], [-1.538, 4.44, -4.723], [-4.614, -0.887, -4.721], [-6.151, 1.775, -4.724], [-1.54, -0.887, -4.724], [-3.077, 1.776, -4.722], [-4.614, 4.442, -4.722], [-6.152, -3.552, -2.836], [-1.538, 4.44, -2.836], [-4.614, -0.888, -2.836], [-6.152, 1.776, -2.836], [-1.538, -0.888, -2.836], [-3.076, 1.776, -2.836], [-4.614, 4.44, -2.836], [-4.614, -2.664, -2.205], [-6.152, 0.0, -2.205], [-3.076, 0.0, -2.205], [-4.614, 2.664, -2.205], [0.0, 0.0, -2.205], [-1.538, 2.664, -2.205], [-3.076, 5.327, -2.205], [-4.614, -2.664, -0.312], [-6.152, 0.0, -0.312], [-3.076, 0.0, -0.312], [-4.614, 2.664, -0.312], [0.0, 0.0, -0.312], [-1.538, 2.664, -0.312], [-3.076, 5.327, -0.312], [-6.152, -3.552, 0.312], [-1.538, 4.44, 0.312], [-4.614, -0.888, 0.312], [-6.152, 1.776, 0.312], [-1.538, -0.888, 0.312], [-3.076, 1.776, 0.312], [-4.614, 4.44, 0.312], [-6.152, -3.552, 2.199], [-1.538, 4.44, 2.199], [-4.614, -0.888, 2.199], [-6.152, 1.776, 2.199], [-1.538, -0.888, 2.199], [-3.076, 1.776, 2.199], [-4.614, 4.44, 2.199], [-1.538, 0.888, 2.83], [-3.076, 3.552, 2.83], [-6.152, -1.776, 2.83], [-1.538, 6.215, 2.83], [-3.076, -1.776, 2.83], [-4.614, 0.888, 2.83], [-6.152, 3.552, 2.83], [-1.537, 0.884, 4.725], [-3.073, 3.547, 4.725], [-6.148, -1.777, 4.726], [-1.538, 6.214, 4.726], [-3.074, -1.778, 4.726], [-4.612, 0.886, 4.725], [-6.15, 3.549, 4.722], [-6.15, -3.555, 5.348], [-1.536, 4.437, 5.351], [-4.609, -0.888, 5.355], [-6.15, 1.773, 5.349], [-1.538, -0.89, 5.357], [-3.073, 1.77, 5.355], [-4.611, 4.435, 5.348], [-4.61, 4.432, 7.233], [-1.534, 4.435, 7.239], [-6.149, 1.771, 7.235], [-6.149, -3.559, 7.234], [-4.608, -0.89, 7.25], [-3.069, 1.767, 7.25], [-1.537, -0.892, 7.253], [-4.611, -2.673, 7.862], [-6.15, -0.001, 7.874], [-1.529, 2.66, 7.872], [-4.612, 2.656, 7.866], [-7.682, 2.66, 7.876], [-3.075, 5.319, 7.871], [-3.071, -0.005, 7.9], [-4.615, -2.674, 9.75], [-6.154, 0.002, 9.772], [-1.526, 2.664, 9.769], [-4.614, 2.656, 9.761], [-1.528, 7.986, 9.774], [-3.079, 5.317, 9.769], [-3.072, -0.002, 9.836], [-6.147, -3.558, 10.414], [-1.538, 4.44, 10.406], [-4.63, -0.906, 10.4], [-3.07, 1.798, 10.405], [-6.146, 1.772, 10.431], [-4.62, 4.433, 10.387], [-1.516, -0.904, 10.423], [-4.837, -1.226, 12.764], [-6.235, -3.662, 12.81], [-3.087, 2.233, 12.778], [-1.467, 4.498, 12.814], [-6.045, 1.77, 12.825], [-4.743, 4.449, 12.766], [-1.238, -1.082, 12.803], [-3.102, 0.067, 13.774], [-6.922, 0.561, 15.286], [-4.237, 1.778, 15.315], [-4.563, -4.044, 15.242], [-1.064, 0.127, 15.304], [-0.996, 2.974, 15.231], [-3.388, 4.837, 15.21], [-4.493, -1.128, 15.528], [-0.158, 1.486, 17.545], [-3.553, -2.77, 17.584], [-6.369, -0.956, 17.721], [-0.921, -1.762, 17.558], [-2.956, 0.265, 17.475], [-5.886, 1.993, 17.494], [-2.835, 3.181, 17.395], [-5.287, -2.565, 19.802], [-2.577, -1.347, 19.919], [-4.818, 0.363, 19.564], [0.181, -0.331, 19.71], [-1.996, 1.802, 19.665], [-4.562, 3.345, 19.589], [-2.102, 4.714, 19.987]]}}], "notes_on_the_results": {"notes": ["the chemical potentials given are in the middle of the range that the two crystals allow; the search could add or remove atoms at those, as if from a reservoir, and the interface energy includes what that gained; had the two crystals been their only source, with pure elements left over, the same cells would give about 1.7 J/m², or less if those elements reacted in turn"]}, "run_times": ["structure search with the learned potential PET-MAD, 3 runs (74 to 181 atoms): 291 to 1,131 s each on 16 vCPUs (AMD EPYC).", "r²SCAN relaxation in our DFT code, 2 runs (74 to 173 atoms): 73 to 340 s each on 16 vCPUs (AMD EPYC, Intel Xeon).", "r²SCAN single point in our DFT code (74 atoms): 83 s on 16 vCPUs (AMD EPYC).", "r²SCAN single point in our DFT code (173 atoms): 267 s on 16 vCPUs (Intel Xeon)."]}